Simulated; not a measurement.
{"material": "amorphous Zr₀.₇Sc₀.₃O₁.₁₃N₀.₄₈ on GaN", "family": "amorphous insulators on GaN and silicon carbide", "design": {"channel": "GaN", "host": "Zr", "guest": "Sc", "share": 0.3, "nitrogen": 0.3}, "what": "one periodic stack of amorphous Zr₀.₇Sc₀.₃O₁.₁₃N₀.₄₈ and GaN(0001), with two interfaces", "formula": "Ga120Sc13Zr30H18N143O54", "method": "Quenched from the melt with the learned potential PET-MAD, and partly relaxed in r²SCAN with the channel's inner planes held. The barriers use this stack's line-up, HSE06 edges for the channel, and dielectric-dependent PBE0 edges for the vibrating glass. The channel is two mirrored halves, whose backs are capped with hydrogen and face each other across a gap.", "check_against_measurements": {"summary": "Barriers for holes were compared with 18 photoemission values from three groups, mostly of simple oxides on GaN. A change of insulator within one group's values was 0.63 eV off, against 1.03 eV for predicting no change, but among the metal oxides alone it was hardly better than predicting no change. Barriers for electrons failed the same check (1.6 eV off, no better than no change), and oxynitrides, the interface's own dipole and the other properties are unchecked.", "properties": {"barrier for holes": {"bar": "missed, with an error in a change of 0.63 eV, where 0.5 was allowed and predicting no change gives 1.03", "least_change_taken_as_resolved": "0.65 eV"}}, "failed": {"barrier for electrons": "an error in a change of 1.63 eV, against a bar of 0.50 and 1.60 for predicting no change"}}, "caveats": ["The hybrid's gaps of these glasses can miss those of real films by about 2 eV either way. Silica's is 9.9 eV against a measured 8.9 (Afanas'ev and Stesmans, 2000), and MgO's barriers on GaN are 2.3 eV for holes and 0.1 for electrons, against a measured 1.2 and 2.8 (Supardan and colleagues, 2019)."], "caution": "Some of these results are doubtful; see the notes after them.", "against_photoemission": "This very pair wasn't compared. In the check's ZrO₂ on GaN, the insulator's conduction edge over the channel's valence edge is 0.32 eV below one group's measured value, and the barrier for holes is 0.75 eV above one group's measured value. Nitrogen moves the valence edge, and this design may miss by another amount.", "quench_ps": 13.8, "barriers_ev": {"electrons": 0.762, "holes": 0.0}, "r2scan_gap_at_one_k_point_ev": 2.075, "largest_force_left_ev_angstrom": 0.081, "structure_from_learned_potential": {"lattice_angstrom": [[9.567, 5.524, 0.0], [-9.567, 5.524, 0.0], [0.0, 0.0, 45.151]], "sites_fractional": [["Ga", 0.9959, 0.499, 0.6201], ["Ga", 0.1604, 0.8348, 0.621], ["Ga", 0.9948, 0.0016, 0.622], ["Ga", 0.1663, 0.3383, 0.6192], ["Ga", 0.3279, 0.6742, 0.6239], ["Ga", 0.3308, 0.1747, 0.6226], ["Ga", 0.498, 0.5075, 0.6238], ["Ga", 0.665, 0.837, 0.6193], ["Ga", 0.5, 0.0062, 0.6206], ["Ga", 0.6633, 0.3382, 0.6197], ["Ga", 0.8316, 0.6703, 0.6214], ["Ga", 0.8299, 0.1696, 0.6187], ["N", 0.1618, 0.6693, 0.6073], ["N", 0.3291, 0.0038, 0.6084], ["N", 0.1623, 0.1674, 0.6074], ["N", 0.3334, 0.5088, 0.6078], ["N", 0.4967, 0.8379, 0.6073], ["N", 0.4965, 0.3399, 0.6076], ["N", 0.6648, 0.6687, 0.6074], ["N", 0.8313, 0.0033, 0.6062], ["N", 0.6645, 0.1722, 0.6061], ["N", 0.8316, 0.5039, 0.6071], ["N", 0.9963, 0.836, 0.6072], ["N", 0.998, 0.3348, 0.606], ["Ga", 0.1669, 0.6673, 0.564], ["Ga", 0.3326, 0.0007, 0.5644], ["Ga", 0.1661, 0.1662, 0.564], ["Ga", 0.3344, 0.5021, 0.5644], ["Ga", 0.499, 0.8334, 0.564], ["Ga", 0.499, 0.3343, 0.5642], ["Ga", 0.6662, 0.6662, 0.564], ["Ga", 0.8334, 0.0002, 0.5633], ["Ga", 0.6663, 0.1673, 0.5632], ["Ga", 0.8334, 0.5008, 0.5637], ["Ga", 0.9994, 0.8336, 0.5639], ["Ga", 0.0001, 0.3336, 0.5631], ["N", 0.0, 0.5, 0.5497], ["N", 0.1667, 0.8333, 0.5497], ["N", 0.0, 0.0, 0.5497], ["N", 0.1667, 0.3333, 0.5497], ["N", 0.3333, 0.6667, 0.5497], ["N", 0.3333, 0.1667, 0.5497], ["N", 0.5, 0.5, 0.5497], ["N", 0.6667, 0.8333, 0.5497], ["N", 0.5, 0.0, 0.5497], ["N", 0.6667, 0.3333, 0.5497], ["N", 0.8333, 0.6667, 0.5497], ["N", 0.8333, 0.1667, 0.5497], ["Ga", 0.0, 0.5, 0.5064], ["Ga", 0.1667, 0.8333, 0.5064], ["Ga", 0.0, 0.0, 0.5064], ["Ga", 0.1667, 0.3333, 0.5064], ["Ga", 0.3333, 0.6667, 0.5064], ["Ga", 0.3333, 0.1667, 0.5064], ["Ga", 0.5, 0.5, 0.5064], ["Ga", 0.6667, 0.8333, 0.5064], ["Ga", 0.5, 0.0, 0.5064], ["Ga", 0.6667, 0.3333, 0.5064], ["Ga", 0.8333, 0.6667, 0.5064], ["Ga", 0.8333, 0.1667, 0.5064], ["N", 0.1667, 0.6667, 0.4922], ["N", 0.3333, 1.0, 0.4922], ["N", 0.1667, 0.1667, 0.4922], ["N", 0.3333, 0.5, 0.4922], ["N", 0.5, 0.8333, 0.4922], ["N", 0.5, 0.3333, 0.4922], ["N", 0.6667, 0.6667, 0.4922], ["N", 0.8333, 1.0, 0.4922], ["N", 0.6667, 0.1667, 0.4922], ["N", 0.8333, 0.5, 0.4922], ["N", 0.0, 0.8333, 0.4922], ["N", 1.0, 0.3333, 0.4922], ["Ga", 0.1667, 0.6667, 0.4488], ["Ga", 0.3333, 1.0, 0.4488], ["Ga", 0.1667, 0.1667, 0.4488], ["Ga", 0.3333, 0.5, 0.4488], ["Ga", 0.5, 0.8333, 0.4488], ["Ga", 0.5, 0.3333, 0.4488], ["Ga", 0.6667, 0.6667, 0.4488], ["Ga", 0.8333, 1.0, 0.4488], ["Ga", 0.6667, 0.1667, 0.4488], ["Ga", 0.8333, 0.5, 0.4488], ["Ga", 0.0, 0.8333, 0.4488], ["Ga", 1.0, 0.3333, 0.4488], ["N", 0.0, 0.5, 0.4347], ["N", 0.1667, 0.8333, 0.4347], ["N", 0.0, 0.0, 0.4347], ["N", 0.1667, 0.3333, 0.4347], ["N", 0.3333, 0.6667, 0.4347], ["N", 0.3333, 0.1667, 0.4347], ["N", 0.5, 0.5, 0.4347], ["N", 0.6667, 0.8333, 0.4347], ["N", 0.5, 0.0, 0.4347], ["N", 0.6667, 0.3333, 0.4347], ["N", 0.8333, 0.6667, 0.4347], ["N", 0.8333, 0.1667, 0.4347], ["Ga", 0.0, 0.5, 0.3913], ["Ga", 0.1667, 0.8333, 0.3913], ["Ga", 0.0, 0.0, 0.3913], ["Ga", 0.1667, 0.3333, 0.3913], ["Ga", 0.3333, 0.6667, 0.3913], ["Ga", 0.3333, 0.1667, 0.3913], ["Ga", 0.5, 0.5, 0.3913], ["Ga", 0.6667, 0.8333, 0.3913], ["Ga", 0.5, 0.0, 0.3913], ["Ga", 0.6667, 0.3333, 0.3913], ["Ga", 0.8333, 0.6667, 0.3913], ["Ga", 0.8333, 0.1667, 0.3913], ["N", 0.1667, 0.6667, 0.3771], ["N", 0.3333, 1.0, 0.3771], ["N", 0.1667, 0.1667, 0.3771], ["N", 0.3333, 0.5, 0.3771], ["N", 0.5, 0.8333, 0.3771], ["N", 0.5, 0.3333, 0.3771], ["N", 0.6667, 0.6667, 0.3771], ["N", 0.8333, 1.0, 0.3771], ["N", 0.6667, 0.1667, 0.3771], ["N", 0.8333, 0.5, 0.3771], ["N", 0.0, 0.8333, 0.3771], ["N", 1.0, 0.3333, 0.3771], ["H", 0.3333, 1.0, 0.3546], ["H", 0.1667, 0.1667, 0.3546], ["H", 0.3333, 0.5, 0.3546], ["H", 0.5, 0.8333, 0.3546], ["H", 0.6667, 0.6667, 0.3546], ["H", 0.6667, 0.1667, 0.3546], ["H", 0.8333, 0.5, 0.3546], ["H", 0.0, 0.8333, 0.3546], ["H", 1.0, 0.3333, 0.3546], ["Ga", 0.0039, 0.4988, 0.0018], ["Ga", 0.1677, 0.8315, 0.0], ["Ga", 0.0042, 0.0007, 0.9987], ["Ga", 0.1704, 0.3319, 0.9986], ["Ga", 0.34, 0.6702, 0.0001], ["Ga", 0.3357, 0.1655, 0.9994], ["Ga", 0.5067, 0.5067, 0.9978], ["Ga", 0.6749, 0.8379, 0.0023], ["Ga", 0.5021, 0.0009, 0.0023], ["Ga", 0.6703, 0.3358, 0.9983], ["Ga", 0.8383, 0.6687, 0.004], ["Ga", 0.8375, 0.1658, 0.0011], ["N", 0.1726, 0.6674, 0.0145], ["N", 0.3341, 0.9996, 0.0147], ["N", 0.1704, 0.1668, 0.0137], ["N", 0.3376, 0.5009, 0.0123], ["N", 0.5046, 0.8349, 0.0147], ["N", 0.5023, 0.3367, 0.0122], ["N", 0.6687, 0.6674, 0.0151], ["N", 0.8407, 0.0027, 0.0151], ["N", 0.6709, 0.1699, 0.014], ["N", 0.8364, 0.4987, 0.0148], ["N", 0.0052, 0.8365, 0.0152], ["N", 0.0046, 0.3313, 0.0146], ["Ga", 0.1677, 0.6672, 0.0577], ["Ga", 0.3329, 0.0001, 0.0577], ["Ga", 0.167, 0.1665, 0.057], ["Ga", 0.3339, 0.4996, 0.0568], ["Ga", 0.5003, 0.8333, 0.058], ["Ga", 0.5003, 0.334, 0.0566], ["Ga", 0.6659, 0.6661, 0.0581], ["Ga", 0.835, 0.0007, 0.0579], ["Ga", 0.6677, 0.1678, 0.0575], ["Ga", 0.8335, 0.4989, 0.0579], ["Ga", 0.0015, 0.835, 0.0579], ["Ga", 0.001, 0.3328, 0.0576], ["N", 0.0, 0.5, 0.0717], ["N", 0.1667, 0.8333, 0.0717], ["N", 0.0, 0.0, 0.0717], ["N", 0.1667, 0.3333, 0.0717], ["N", 0.3333, 0.6667, 0.0717], ["N", 0.3333, 0.1667, 0.0717], ["N", 0.5, 0.5, 0.0717], ["N", 0.6667, 0.8333, 0.0717], ["N", 0.5, 0.0, 0.0717], ["N", 0.6667, 0.3333, 0.0717], ["N", 0.8333, 0.6667, 0.0717], ["N", 0.8333, 0.1667, 0.0717], ["Ga", 0.0, 0.5, 0.115], ["Ga", 0.1667, 0.8333, 0.115], ["Ga", 0.0, 0.0, 0.115], ["Ga", 0.1667, 0.3333, 0.115], ["Ga", 0.3333, 0.6667, 0.115], ["Ga", 0.3333, 0.1667, 0.115], ["Ga", 0.5, 0.5, 0.115], ["Ga", 0.6667, 0.8333, 0.115], ["Ga", 0.5, 0.0, 0.115], ["Ga", 0.6667, 0.3333, 0.115], ["Ga", 0.8333, 0.6667, 0.115], ["Ga", 0.8333, 0.1667, 0.115], ["N", 0.1667, 0.6667, 0.1292], ["N", 0.3333, 1.0, 0.1292], ["N", 0.1667, 0.1667, 0.1292], ["N", 0.3333, 0.5, 0.1292], ["N", 0.5, 0.8333, 0.1292], ["N", 0.5, 0.3333, 0.1292], ["N", 0.6667, 0.6667, 0.1292], ["N", 0.8333, 1.0, 0.1292], ["N", 0.6667, 0.1667, 0.1292], ["N", 0.8333, 0.5, 0.1292], ["N", 0.0, 0.8333, 0.1292], ["N", 1.0, 0.3333, 0.1292], ["Ga", 0.1667, 0.6667, 0.1726], ["Ga", 0.3333, 1.0, 0.1726], ["Ga", 0.1667, 0.1667, 0.1726], ["Ga", 0.3333, 0.5, 0.1726], ["Ga", 0.5, 0.8333, 0.1726], ["Ga", 0.5, 0.3333, 0.1726], ["Ga", 0.6667, 0.6667, 0.1726], ["Ga", 0.8333, 1.0, 0.1726], ["Ga", 0.6667, 0.1667, 0.1726], ["Ga", 0.8333, 0.5, 0.1726], ["Ga", 0.0, 0.8333, 0.1726], ["Ga", 1.0, 0.3333, 0.1726], ["N", 0.0, 0.5, 0.1867], ["N", 0.1667, 0.8333, 0.1867], ["N", 0.0, 0.0, 0.1867], ["N", 0.1667, 0.3333, 0.1867], ["N", 0.3333, 0.6667, 0.1867], ["N", 0.3333, 0.1667, 0.1867], ["N", 0.5, 0.5, 0.1867], ["N", 0.6667, 0.8333, 0.1867], ["N", 0.5, 0.0, 0.1867], ["N", 0.6667, 0.3333, 0.1867], ["N", 0.8333, 0.6667, 0.1867], ["N", 0.8333, 0.1667, 0.1867], ["Ga", 0.0, 0.5, 0.2301], ["Ga", 0.1667, 0.8333, 0.2301], ["Ga", 0.0, 0.0, 0.2301], ["Ga", 0.1667, 0.3333, 0.2301], ["Ga", 0.3333, 0.6667, 0.2301], ["Ga", 0.3333, 0.1667, 0.2301], ["Ga", 0.5, 0.5, 0.2301], ["Ga", 0.6667, 0.8333, 0.2301], ["Ga", 0.5, 0.0, 0.2301], ["Ga", 0.6667, 0.3333, 0.2301], ["Ga", 0.8333, 0.6667, 0.2301], ["Ga", 0.8333, 0.1667, 0.2301], ["N", 0.1667, 0.6667, 0.2443], ["N", 0.3333, 1.0, 0.2443], ["N", 0.1667, 0.1667, 0.2443], ["N", 0.3333, 0.5, 0.2443], ["N", 0.5, 0.8333, 0.2443], ["N", 0.5, 0.3333, 0.2443], ["N", 0.6667, 0.6667, 0.2443], ["N", 0.8333, 1.0, 0.2443], ["N", 0.6667, 0.1667, 0.2443], ["N", 0.8333, 0.5, 0.2443], ["N", 0.0, 0.8333, 0.2443], ["N", 1.0, 0.3333, 0.2443], ["H", 0.3333, 1.0, 0.2669], ["H", 0.1667, 0.1667, 0.2669], ["H", 0.3333, 0.5, 0.2669], ["H", 0.5, 0.8333, 0.2669], ["H", 0.6667, 0.6667, 0.2669], ["H", 0.6667, 0.1667, 0.2669], ["H", 0.8333, 0.5, 0.2669], ["H", 0.0, 0.8333, 0.2669], ["H", 1.0, 0.3333, 0.2669], ["N", 0.4791, 0.0989, 0.7166], ["O", 0.3217, 0.1429, 0.764], ["O", 0.3106, 0.2572, 0.8927], ["O", 0.3009, 0.8416, 0.7542], ["O", 0.1459, 0.8356, 0.6636], ["O", 0.3625, 0.4463, 0.7741], ["O", 0.1613, 0.9665, 0.7128], ["O", 0.8368, 0.1603, 0.9591], ["O", 0.2853, 0.8127, 0.9034], ["Zr", 0.9925, 0.4765, 0.8069], ["Sc", 0.1875, 0.1716, 0.9315], ["O", 0.9575, 0.9737, 0.6624], ["Zr", 0.5157, 0.9294, 0.8808], ["O", 0.0091, 0.8165, 0.8573], ["N", 0.5052, 0.1104, 0.904], ["Sc", 0.1767, 0.6506, 0.9382], ["O", 0.2046, 0.5908, 0.7949], ["Zr", 0.6384, 0.8266, 0.8187], ["Zr", 0.3234, 0.3467, 0.6881], ["O", 0.8222, 0.1704, 0.6601], ["N", 0.3267, 0.1873, 0.6651], ["O", 0.8708, 0.0902, 0.7647], ["Sc", 0.2793, 0.4545, 0.8119], ["Zr", 0.2102, 0.4615, 0.7447], ["Sc", 0.1881, 0.9379, 0.7565], ["O", 0.5427, 0.5524, 0.9553], ["N", 0.8888, 0.5937, 0.8015], ["N", 0.8624, 0.9301, 0.8071], ["O", 0.6294, 0.7591, 0.7725], ["Zr", 0.5357, 0.7217, 0.9337], ["O", 0.5382, 0.2526, 0.7978], ["Sc", 0.2201, 0.9135, 0.8636], ["N", 0.1933, 0.9261, 0.8059], ["Zr", 0.9637, 0.8327, 0.6938], ["Zr", 0.4862, 0.7096, 0.6855], ["O", 0.6026, 0.8997, 0.7139], ["O", 0.6437, 0.159, 0.7598], ["N", 0.1649, 0.2045, 0.8243], ["Zr", 0.9637, 0.1581, 0.8109], ["N", 0.9978, 0.9915, 0.9562], ["O", 0.7151, 0.3775, 0.7189], ["N", 0.322, 0.6998, 0.6658], ["Zr", 0.6627, 0.2024, 0.6884], ["O", 0.3628, 0.6841, 0.9575], ["O", 0.3235, 0.814, 0.8485], ["Zr", 0.317, 0.1509, 0.8111], ["O", 0.4971, 0.0139, 0.9614], ["O", 0.6875, 0.855, 0.9617], ["N", 0.716, 0.3679, 0.8526], ["Zr", 0.6999, 0.5185, 0.9361], ["O", 0.8308, 0.6662, 0.6634], ["Sc", 0.1446, 0.2625, 0.8686], ["O", 0.4808, 0.3843, 0.7203], ["O", 0.0664, 0.3356, 0.7813], ["Zr", 0.6114, 0.1196, 0.8165], ["O", 0.8416, 0.6713, 0.9632], ["Zr", 0.6623, 0.1696, 0.936], ["Zr", 0.5277, 0.2636, 0.7498], ["Sc", 0.8, 0.9994, 0.6852], ["O", 0.6699, 0.3509, 0.6615], ["N", 0.4639, 0.7065, 0.8902], ["O", 0.4498, 0.6479, 0.8249], ["O", 0.8963, 0.9499, 0.7166], ["Zr", 0.8535, 0.257, 0.7547], ["O", 0.1673, 0.3151, 0.9574], ["Zr", 0.2493, 0.6247, 0.8732], ["O", 0.321, 0.1415, 0.9579], ["O", 0.8323, 0.2737, 0.9093], ["N", 0.9771, 0.2884, 0.8472], ["N", 0.7352, 0.6623, 0.7231], ["Zr", 0.6732, 0.4695, 0.8187], ["O", 0.0303, 0.4914, 0.9618], ["Zr", 0.5087, 0.9532, 0.7457], ["O", 0.89, 0.6112, 0.9093], ["Zr", 0.5409, 0.5744, 0.7491], ["O", 0.6488, 0.4772, 0.7694], ["O", 0.0624, 0.5713, 0.848], ["O", 0.994, 0.6796, 0.7147], ["Zr", 0.8279, 0.8916, 0.7593], ["O", 0.6632, 0.842, 0.6605], ["Sc", 0.0138, 0.3356, 0.9352], ["O", 0.1691, 0.3416, 0.6604], ["Sc", 0.1249, 0.648, 0.6852], ["O", 0.8316, 0.1984, 0.7114], ["Sc", 0.9695, 0.8117, 0.8127], ["N", 0.1618, 0.8164, 0.9578], ["O", 0.9989, 0.4824, 0.6611], ["Zr", 0.8603, 0.5937, 0.752], ["N", 0.6505, 0.9914, 0.8463], ["Zr", 0.912, 0.3964, 0.8734], ["O", 0.9664, 0.8172, 0.7634], ["O", 0.0992, 0.4971, 0.714], ["Sc", 0.4954, 0.5584, 0.8624], ["Sc", 0.3079, 0.8063, 0.8023], ["O", 0.817, 0.2566, 0.8018], ["O", 0.609, 0.5056, 0.8946], ["Zr", 0.8188, 0.694, 0.8768], ["Zr", 0.3301, 0.9848, 0.9345], ["O", 0.9412, 0.4653, 0.7599], ["O", 0.1651, 0.9742, 0.9084], ["N", 0.4109, 0.0967, 0.8461], ["N", 0.8121, 0.8168, 0.9092], ["N", 0.6704, 0.3424, 0.9558], ["Zr", 0.8444, 0.9987, 0.9295], ["N", 0.6951, 0.6599, 0.8389], ["O", 0.6424, 0.9603, 0.9163], ["N", 0.5217, 0.9298, 0.7929], ["O", 0.2737, 0.4622, 0.8582], ["N", 0.1079, 0.4991, 0.904], ["Zr", 0.4975, 0.2641, 0.8748], ["Zr", 0.6712, 0.5139, 0.6891], ["Zr", 0.9927, 0.822, 0.9355], ["O", 0.0198, 0.1674, 0.908], ["O", 0.5081, 0.0461, 0.6612], ["O", 0.4647, 0.3807, 0.8383], ["Zr", 0.3221, 0.0214, 0.683], ["Sc", 0.017, 0.3339, 0.6853], ["N", 0.5001, 0.5227, 0.6671], ["O", 0.1582, 0.2995, 0.718], ["N", 0.3954, 0.5852, 0.7227]]}, "structure_after_r2scan": {"lattice_angstrom": [[9.567, 5.524, 0.0], [-9.567, 5.524, 0.0], [0.0, 0.0, 45.151]], "sites_fractional": [["Ga", 0.9958, 0.4974, 0.6201], ["Ga", 0.1605, 0.8333, 0.6208], ["Ga", 0.9946, 0.9997, 0.6221], ["Ga", 0.166, 0.3364, 0.6194], ["Ga", 0.3293, 0.6733, 0.6239], ["Ga", 0.3303, 0.1728, 0.623], ["Ga", 0.497, 0.5054, 0.6241], ["Ga", 0.6651, 0.8354, 0.6195], ["Ga", 0.5006, 0.0049, 0.6206], ["Ga", 0.6633, 0.3364, 0.6199], ["Ga", 0.8309, 0.6683, 0.6215], ["Ga", 0.83, 0.1679, 0.6191], ["N", 0.1622, 0.6678, 0.6073], ["N", 0.3297, 0.0027, 0.6083], ["N", 0.1622, 0.1659, 0.6074], ["N", 0.333, 0.5069, 0.6078], ["N", 0.4976, 0.837, 0.6071], ["N", 0.4964, 0.3382, 0.6077], ["N", 0.6644, 0.667, 0.6074], ["N", 0.8313, 0.0018, 0.6063], ["N", 0.6651, 0.1713, 0.6061], ["N", 0.8315, 0.5024, 0.607], ["N", 0.9959, 0.8343, 0.6071], ["N", 0.998, 0.3332, 0.606], ["Ga", 0.1669, 0.667, 0.5641], ["Ga", 0.3328, 0.0007, 0.5645], ["Ga", 0.166, 0.166, 0.5642], ["Ga", 0.3344, 0.5019, 0.5646], ["Ga", 0.4991, 0.8334, 0.5641], ["Ga", 0.4989, 0.3343, 0.5644], ["Ga", 0.666, 0.6658, 0.5642], ["Ga", 0.8335, 0.0001, 0.5635], ["Ga", 0.6663, 0.1672, 0.5633], ["Ga", 0.8333, 0.5007, 0.5638], ["Ga", 0.9993, 0.8334, 0.564], ["Ga", 0.0, 0.3334, 0.5633], ["N", 0.0, 0.5, 0.5497], ["N", 0.1667, 0.8333, 0.5497], ["N", 0.0, 0.0, 0.5497], ["N", 0.1667, 0.3333, 0.5497], ["N", 0.3333, 0.6667, 0.5497], ["N", 0.3333, 0.1667, 0.5497], ["N", 0.5, 0.5, 0.5497], ["N", 0.6667, 0.8333, 0.5497], ["N", 0.5, 0.0, 0.5497], ["N", 0.6667, 0.3333, 0.5497], ["N", 0.8333, 0.6667, 0.5497], ["N", 0.8333, 0.1667, 0.5497], ["Ga", 0.0, 0.5, 0.5064], ["Ga", 0.1667, 0.8333, 0.5064], ["Ga", 0.0, 0.0, 0.5064], ["Ga", 0.1667, 0.3333, 0.5064], ["Ga", 0.3333, 0.6667, 0.5064], ["Ga", 0.3333, 0.1667, 0.5064], ["Ga", 0.5, 0.5, 0.5064], ["Ga", 0.6667, 0.8333, 0.5064], ["Ga", 0.5, 0.0, 0.5064], ["Ga", 0.6667, 0.3333, 0.5064], ["Ga", 0.8333, 0.6667, 0.5064], ["Ga", 0.8333, 0.1667, 0.5064], ["N", 0.1667, 0.6667, 0.4922], ["N", 0.3333, 1.0, 0.4922], ["N", 0.1667, 0.1667, 0.4922], ["N", 0.3333, 0.5, 0.4922], ["N", 0.5, 0.8333, 0.4922], ["N", 0.5, 0.3333, 0.4922], ["N", 0.6667, 0.6667, 0.4922], ["N", 0.8333, 1.0, 0.4922], ["N", 0.6667, 0.1667, 0.4922], ["N", 0.8333, 0.5, 0.4922], ["N", 0.0, 0.8333, 0.4922], ["N", 1.0, 0.3333, 0.4922], ["Ga", 0.1667, 0.6667, 0.4488], ["Ga", 0.3333, 1.0, 0.4488], ["Ga", 0.1667, 0.1667, 0.4488], ["Ga", 0.3333, 0.5, 0.4488], ["Ga", 0.5, 0.8333, 0.4488], ["Ga", 0.5, 0.3333, 0.4488], ["Ga", 0.6667, 0.6667, 0.4488], ["Ga", 0.8333, 1.0, 0.4488], ["Ga", 0.6667, 0.1667, 0.4488], ["Ga", 0.8333, 0.5, 0.4488], ["Ga", 0.0, 0.8333, 0.4488], ["Ga", 1.0, 0.3333, 0.4488], ["N", 0.0, 0.5, 0.4347], ["N", 0.1667, 0.8333, 0.4347], ["N", 0.0, 0.0, 0.4347], ["N", 0.1667, 0.3333, 0.4347], ["N", 0.3333, 0.6667, 0.4347], ["N", 0.3333, 0.1667, 0.4347], ["N", 0.5, 0.5, 0.4347], ["N", 0.6667, 0.8333, 0.4347], ["N", 0.5, 0.0, 0.4347], ["N", 0.6667, 0.3333, 0.4347], ["N", 0.8333, 0.6667, 0.4347], ["N", 0.8333, 0.1667, 0.4347], ["Ga", 0.0, 0.5, 0.3913], ["Ga", 0.1667, 0.8333, 0.3913], ["Ga", 0.0, 0.0, 0.3913], ["Ga", 0.1667, 0.3333, 0.3913], ["Ga", 0.3333, 0.6667, 0.3913], ["Ga", 0.3333, 0.1667, 0.3913], ["Ga", 0.5, 0.5, 0.3913], ["Ga", 0.6667, 0.8333, 0.3913], ["Ga", 0.5, 0.0, 0.3913], ["Ga", 0.6667, 0.3333, 0.3913], ["Ga", 0.8333, 0.6667, 0.3913], ["Ga", 0.8333, 0.1667, 0.3913], ["N", 0.1667, 0.6667, 0.3771], ["N", 0.3333, 1.0, 0.3771], ["N", 0.1667, 0.1667, 0.3771], ["N", 0.3333, 0.5, 0.3771], ["N", 0.5, 0.8333, 0.3771], ["N", 0.5, 0.3333, 0.3771], ["N", 0.6667, 0.6667, 0.3771], ["N", 0.8333, 1.0, 0.3771], ["N", 0.6667, 0.1667, 0.3771], ["N", 0.8333, 0.5, 0.3771], ["N", 0.0, 0.8333, 0.3771], ["N", 1.0, 0.3333, 0.3771], ["H", 0.3333, 1.0, 0.3546], ["H", 0.1667, 0.1667, 0.3546], ["H", 0.3333, 0.5, 0.3546], ["H", 0.5, 0.8333, 0.3546], ["H", 0.6667, 0.6667, 0.3546], ["H", 0.6667, 0.1667, 0.3546], ["H", 0.8333, 0.5, 0.3546], ["H", 0.0, 0.8333, 0.3546], ["H", 1.0, 0.3333, 0.3546], ["Ga", 0.003, 0.4956, 0.0014], ["Ga", 0.1666, 0.8277, 0.9996], ["Ga", 0.0022, 0.9968, 0.9983], ["Ga", 0.1695, 0.3289, 0.9988], ["Ga", 0.3378, 0.6664, 0.0], ["Ga", 0.3344, 0.1616, 0.9995], ["Ga", 0.5055, 0.5034, 0.9978], ["Ga", 0.6737, 0.8343, 0.0018], ["Ga", 0.5002, 0.997, 0.0022], ["Ga", 0.6692, 0.332, 0.9983], ["Ga", 0.8363, 0.6655, 0.0039], ["Ga", 0.8363, 0.1624, 0.0011], ["N", 0.1711, 0.6639, 0.0146], ["N", 0.3328, 0.9961, 0.0148], ["N", 0.169, 0.1634, 0.0137], ["N", 0.3369, 0.4983, 0.0126], ["N", 0.5034, 0.8312, 0.0146], ["N", 0.5012, 0.3337, 0.0124], ["N", 0.6673, 0.6644, 0.0152], ["N", 0.839, 0.9991, 0.0151], ["N", 0.6695, 0.1661, 0.0141], ["N", 0.8357, 0.4958, 0.0147], ["N", 0.004, 0.8331, 0.015], ["N", 0.0035, 0.3284, 0.0146], ["Ga", 0.1675, 0.6669, 0.0575], ["Ga", 0.3325, 0.9995, 0.0576], ["Ga", 0.1666, 0.166, 0.0569], ["Ga", 0.3338, 0.4994, 0.0567], ["Ga", 0.5001, 0.8329, 0.0578], ["Ga", 0.5001, 0.3337, 0.0565], ["Ga", 0.6659, 0.6659, 0.058], ["Ga", 0.8348, 0.0002, 0.0578], ["Ga", 0.6674, 0.1674, 0.0574], ["Ga", 0.8334, 0.4986, 0.0577], ["Ga", 0.0014, 0.8346, 0.0577], ["Ga", 0.0008, 0.3325, 0.0575], ["N", 0.0, 0.5, 0.0717], ["N", 0.1667, 0.8333, 0.0717], ["N", 0.0, 0.0, 0.0717], ["N", 0.1667, 0.3333, 0.0717], ["N", 0.3333, 0.6667, 0.0717], ["N", 0.3333, 0.1667, 0.0717], ["N", 0.5, 0.5, 0.0717], ["N", 0.6667, 0.8333, 0.0717], ["N", 0.5, 0.0, 0.0717], ["N", 0.6667, 0.3333, 0.0717], ["N", 0.8333, 0.6667, 0.0717], ["N", 0.8333, 0.1667, 0.0717], ["Ga", 0.0, 0.5, 0.115], ["Ga", 0.1667, 0.8333, 0.115], ["Ga", 0.0, 0.0, 0.115], ["Ga", 0.1667, 0.3333, 0.115], ["Ga", 0.3333, 0.6667, 0.115], ["Ga", 0.3333, 0.1667, 0.115], ["Ga", 0.5, 0.5, 0.115], ["Ga", 0.6667, 0.8333, 0.115], ["Ga", 0.5, 0.0, 0.115], ["Ga", 0.6667, 0.3333, 0.115], ["Ga", 0.8333, 0.6667, 0.115], ["Ga", 0.8333, 0.1667, 0.115], ["N", 0.1667, 0.6667, 0.1292], ["N", 0.3333, 1.0, 0.1292], ["N", 0.1667, 0.1667, 0.1292], ["N", 0.3333, 0.5, 0.1292], ["N", 0.5, 0.8333, 0.1292], ["N", 0.5, 0.3333, 0.1292], ["N", 0.6667, 0.6667, 0.1292], ["N", 0.8333, 1.0, 0.1292], ["N", 0.6667, 0.1667, 0.1292], ["N", 0.8333, 0.5, 0.1292], ["N", 0.0, 0.8333, 0.1292], ["N", 1.0, 0.3333, 0.1292], ["Ga", 0.1667, 0.6667, 0.1726], ["Ga", 0.3333, 1.0, 0.1726], ["Ga", 0.1667, 0.1667, 0.1726], ["Ga", 0.3333, 0.5, 0.1726], ["Ga", 0.5, 0.8333, 0.1726], ["Ga", 0.5, 0.3333, 0.1726], ["Ga", 0.6667, 0.6667, 0.1726], ["Ga", 0.8333, 1.0, 0.1726], ["Ga", 0.6667, 0.1667, 0.1726], ["Ga", 0.8333, 0.5, 0.1726], ["Ga", 0.0, 0.8333, 0.1726], ["Ga", 1.0, 0.3333, 0.1726], ["N", 0.0, 0.5, 0.1867], ["N", 0.1667, 0.8333, 0.1867], ["N", 0.0, 0.0, 0.1867], ["N", 0.1667, 0.3333, 0.1867], ["N", 0.3333, 0.6667, 0.1867], ["N", 0.3333, 0.1667, 0.1867], ["N", 0.5, 0.5, 0.1867], ["N", 0.6667, 0.8333, 0.1867], ["N", 0.5, 0.0, 0.1867], ["N", 0.6667, 0.3333, 0.1867], ["N", 0.8333, 0.6667, 0.1867], ["N", 0.8333, 0.1667, 0.1867], ["Ga", 0.0, 0.5, 0.2301], ["Ga", 0.1667, 0.8333, 0.2301], ["Ga", 0.0, 0.0, 0.2301], ["Ga", 0.1667, 0.3333, 0.2301], ["Ga", 0.3333, 0.6667, 0.2301], ["Ga", 0.3333, 0.1667, 0.2301], ["Ga", 0.5, 0.5, 0.2301], ["Ga", 0.6667, 0.8333, 0.2301], ["Ga", 0.5, 0.0, 0.2301], ["Ga", 0.6667, 0.3333, 0.2301], ["Ga", 0.8333, 0.6667, 0.2301], ["Ga", 0.8333, 0.1667, 0.2301], ["N", 0.1667, 0.6667, 0.2443], ["N", 0.3333, 1.0, 0.2443], ["N", 0.1667, 0.1667, 0.2443], ["N", 0.3333, 0.5, 0.2443], ["N", 0.5, 0.8333, 0.2443], ["N", 0.5, 0.3333, 0.2443], ["N", 0.6667, 0.6667, 0.2443], ["N", 0.8333, 1.0, 0.2443], ["N", 0.6667, 0.1667, 0.2443], ["N", 0.8333, 0.5, 0.2443], ["N", 0.0, 0.8333, 0.2443], ["N", 1.0, 0.3333, 0.2443], ["H", 0.3333, 1.0, 0.2669], ["H", 0.1667, 0.1667, 0.2669], ["H", 0.3333, 0.5, 0.2669], ["H", 0.5, 0.8333, 0.2669], ["H", 0.6667, 0.6667, 0.2669], ["H", 0.6667, 0.1667, 0.2669], ["H", 0.8333, 0.5, 0.2669], ["H", 0.0, 0.8333, 0.2669], ["H", 1.0, 0.3333, 0.2669], ["N", 0.4815, 0.0931, 0.7163], ["O", 0.3219, 0.1292, 0.7642], ["O", 0.3146, 0.2425, 0.8935], ["O", 0.3023, 0.834, 0.7534], ["O", 0.1468, 0.8331, 0.6628], ["O", 0.3592, 0.4344, 0.7734], ["O", 0.1625, 0.9582, 0.7126], ["O", 0.8335, 0.1533, 0.9596], ["O", 0.283, 0.8031, 0.9026], ["Zr", 0.9941, 0.4696, 0.8029], ["Sc", 0.1855, 0.1648, 0.9327], ["O", 0.9586, 0.9709, 0.6622], ["Zr", 0.5068, 0.9125, 0.8808], ["O", 0.0061, 0.7887, 0.8565], ["N", 0.5038, 0.0971, 0.9045], ["Sc", 0.1702, 0.6414, 0.937], ["O", 0.2061, 0.5836, 0.7899], ["Zr", 0.6327, 0.8104, 0.8183], ["Zr", 0.3181, 0.3392, 0.6888], ["O", 0.8228, 0.1668, 0.6602], ["N", 0.3256, 0.1824, 0.6654], ["O", 0.8799, 0.0758, 0.7646], ["Sc", 0.2724, 0.4316, 0.8112], ["Zr", 0.2111, 0.4685, 0.7456], ["Sc", 0.185, 0.925, 0.7563], ["O", 0.5399, 0.5441, 0.9556], ["N", 0.8876, 0.5783, 0.7991], ["N", 0.8562, 0.9094, 0.8071], ["O", 0.6255, 0.7473, 0.7724], ["Zr", 0.5272, 0.7121, 0.9341], ["O", 0.5379, 0.2378, 0.7976], ["Sc", 0.215, 0.8939, 0.8634], ["N", 0.1914, 0.9095, 0.8058], ["Zr", 0.9651, 0.8282, 0.6933], ["Zr", 0.4875, 0.7047, 0.6857], ["O", 0.6092, 0.8967, 0.7139], ["O", 0.6474, 0.1518, 0.7591], ["N", 0.1684, 0.1886, 0.8236], ["Zr", 0.9649, 0.1357, 0.8116], ["N", 0.9956, 0.9848, 0.9562], ["O", 0.7138, 0.3756, 0.7184], ["N", 0.326, 0.6979, 0.6655], ["Zr", 0.6656, 0.1999, 0.6885], ["O", 0.3556, 0.6753, 0.9575], ["O", 0.311, 0.7888, 0.8478], ["Zr", 0.3183, 0.1332, 0.8111], ["O", 0.4933, 0.0038, 0.9615], ["O", 0.6854, 0.8446, 0.9613], ["N", 0.7116, 0.3404, 0.8515], ["Zr", 0.6972, 0.5083, 0.9364], ["O", 0.828, 0.6618, 0.6631], ["Sc", 0.1453, 0.2384, 0.8689], ["O", 0.4773, 0.3766, 0.7202], ["O", 0.07, 0.3258, 0.7836], ["Zr", 0.6132, 0.1085, 0.818], ["O", 0.8353, 0.6642, 0.9633], ["Zr", 0.6596, 0.1584, 0.9366], ["Zr", 0.5265, 0.2536, 0.7499], ["Sc", 0.8016, 0.9953, 0.6855], ["O", 0.6693, 0.3473, 0.6613], ["N", 0.4576, 0.6879, 0.8903], ["O", 0.4442, 0.6293, 0.8246], ["O", 0.8956, 0.94, 0.7164], ["Zr", 0.8546, 0.2357, 0.7559], ["O", 0.1668, 0.3099, 0.958], ["Zr", 0.2446, 0.6025, 0.8725], ["O", 0.319, 0.1327, 0.9585], ["O", 0.8272, 0.2572, 0.9092], ["N", 0.963, 0.2282, 0.8514], ["N", 0.7328, 0.6536, 0.7234], ["Zr", 0.6716, 0.4518, 0.8183], ["O", 0.0291, 0.4845, 0.9617], ["Zr", 0.5095, 0.9445, 0.7455], ["O", 0.89, 0.6096, 0.9111], ["Zr", 0.5367, 0.5624, 0.7495], ["O", 0.6452, 0.4641, 0.7696], ["O", 0.0591, 0.5266, 0.8451], ["O", 0.992, 0.6718, 0.7138], ["Zr", 0.8247, 0.8726, 0.7587], ["O", 0.6628, 0.839, 0.6604], ["Sc", 0.0104, 0.3259, 0.9352], ["O", 0.1681, 0.3358, 0.6603], ["Sc", 0.1265, 0.646, 0.6844], ["O", 0.835, 0.196, 0.7115], ["Sc", 0.9663, 0.7938, 0.812], ["N", 0.16, 0.8086, 0.9576], ["O", 0.9999, 0.4801, 0.6607], ["Zr", 0.8563, 0.5759, 0.75], ["N", 0.64, 0.9706, 0.8463], ["Zr", 0.9048, 0.3551, 0.8705], ["O", 0.9649, 0.8026, 0.763], ["O", 0.1099, 0.5028, 0.7126], ["Sc", 0.4925, 0.5395, 0.8619], ["Sc", 0.3097, 0.7945, 0.8015], ["O", 0.8229, 0.2472, 0.8031], ["O", 0.6116, 0.493, 0.8945], ["Zr", 0.8168, 0.6816, 0.877], ["Zr", 0.3267, 0.9772, 0.9341], ["O", 0.9425, 0.447, 0.7567], ["O", 0.1622, 0.9628, 0.9082], ["N", 0.4126, 0.0766, 0.8463], ["N", 0.8225, 0.8191, 0.9072], ["N", 0.6693, 0.3331, 0.956], ["Zr", 0.842, 0.9902, 0.9288], ["N", 0.6918, 0.6394, 0.8387], ["O", 0.6338, 0.9414, 0.9163], ["N", 0.5234, 0.9213, 0.7924], ["O", 0.2689, 0.4398, 0.8579], ["N", 0.1007, 0.4854, 0.9033], ["Zr", 0.4957, 0.2462, 0.875], ["Zr", 0.6684, 0.508, 0.689], ["Zr", 0.9899, 0.8135, 0.9355], ["O", 0.0226, 0.1606, 0.9095], ["O", 0.5103, 0.0445, 0.6609], ["O", 0.4648, 0.3622, 0.8383], ["Zr", 0.324, 0.0171, 0.683], ["Sc", 0.0201, 0.3341, 0.6861], ["N", 0.4963, 0.5173, 0.6673], ["O", 0.1569, 0.3007, 0.7185], ["N", 0.3974, 0.5891, 0.7241]]}, "definitions": "The barrier for holes is the channel's valence edge less the insulator's, and that for electrons is the insulator's conduction edge less the channel's. By our own rule, the glass's valence edge passes over one filled level for every 20 anions, which in oxides usually puts it 0.2 to 0.7 eV under the highest, and with nitrogen can put it further. Its conduction edge passes over up to as many empty levels that are spread over fewer than ten atoms.", "notes_on_the_results": {"known_limit": "Against 12 measured cases on GaN and SiC, ten of this method's conduction edges were within about 0.8 eV, as often high as low. MgO's was about 3 eV too low, and that of an oxide of Al and Ti 1.5 eV too high. So a change in the barrier for electrons between insulators was no better than predicting none. "}, "run_times": ["r²SCAN and HSE06 on the channel's crystal (4 atoms): 11 s on 16 vCPUs (Intel Xeon).", "melt, quench and vibrations of the glass with PET-MAD, 6 runs (104 atoms): 1,438 to 1,556 s each on 4 vCPUs (AMD EPYC).", "r²SCAN relaxation of the glass in the DFT code, 6 runs (104 atoms): 113 to 595 s each on 16 vCPUs (AMD EPYC, Intel Xeon).", "levels of the glass in the DFT code, once with HSE06 and twice with dielectric-dependent PBE0, 6 runs (104 atoms): 227 to 418 s each on 16 vCPUs (AMD EPYC, Intel Xeon).", "melt and quench of the insulator on the channel with PET-MAD, 10 runs (288 atoms): 774 to 1,894 s each on 16 vCPUs (AMD EPYC).", "r²SCAN relaxation of the stack in the DFT code, 10 runs (378 atoms): 366 to 869 s each on 16 vCPUs (AMD EPYC, Intel Xeon)."]}